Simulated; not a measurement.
{"formula": "BaSrAg2Te2F2", "space_group": "P4mm", "property": "point defect", "of": {"defect": "Sr vacancy"}, "method": {"name": "DD-RSH-CAM supercell at one k-point, with the atoms held where r²SCAN left them after a search in PBEsol, and corrected for its size", "program": "VASP 6.6.1, with our DFT code for the band gap and the permittivities, and pydefect 0.10.1 for the correction"}, "notes": ["Charges from +2 to −2 were calculated, in a supercell of 48 atoms whose images lie 9.9 Å apart. There, at one mean-value k-point, away from Γ, VASP relaxed 13 defect structures with PBEsol, and then, with r²SCAN, the best at each charge that the defect held. A relaxation stops, often at its first step in the second functional, once it is predicted to gain under 4 meV more in the first or 8 meV in the second, and that gain is counted. One that runs out of steps may have up to 50 meV left. The size correction (after Kumagai and Oba) uses a static permittivity of 13.2 to 13.9 by axis.", "At a charge of 0 or above, the vacancy's holes can bond the anions around it in many ways. So further starting structures brought those anions together, or moved one towards the empty site. The most promising new structures, if any, were also relaxed in r²SCAN, and count where it finds them clearly lower. A still lower one isn't ruled out.", "In our tests on seven alkali halides, DD-RSH-CAM's gap was within 0.45 eV of the measured one in five, and 0.8 and 1.3 eV too wide in the two fluorides. So this gap may be too wide, and levels may lie nearer one edge or both than is given.", "The remaining notes are on the crystal's structure and ground state.", "r²SCAN puts Cu's and Ag's filled d levels too high, so such a compound's gap is typically 0.6 to 1.1 eV too narrow, and can close.", "With spin–orbit coupling a gap in r²SCAN is usually too narrow, so it needn't be nearer the real one than the gap without."], "caution": "Some of these results are doubtful; see the notes after them.", "values": {"host_band_gap_eV": 2.86, "stable_charges": null, "transition_levels": [{"charges": "0/-1", "above_valence_band_eV": null, "below_conduction_band_eV": null}, {"charges": "-1/-2", "above_valence_band_eV": null, "below_conduction_band_eV": null}]}, "structure": {"cell": {"a": 4.439, "c": 9.715}, "sites": [["Ag", "2c", 0.5, 0, 0], ["Ba", "1a", 0, 0, 0.3634], ["Sr", "1b", 0.5, 0.5, 0.6436], ["Te", "1a", 0, 0, 0.8091], ["Te", "1b", 0.5, 0.5, 0.1925], ["F", "2c", 0.5, 0, 0.5159]], "relaxed_in": "r²SCAN", "starting_structure": "a calculated one from the Open Quantum Materials Database"}, "ground_state": {"method": "r²SCAN", "program": "our DFT code", "energy_above_hull_meV_per_atom": 7, "magnetic_order": "none"}, "notes_on_the_results": {"notes": ["VASP then ran DD-RSH-CAM on two of the defect's structures and on the perfect cell, with the atoms held. Those are the states that were stable in r²SCAN or might become so, and the hybrid hasn't tested any other charge. The valence-band top is the perfect cell's highest level, moved by r²SCAN's step from its k-point to the true top, and the gap of 2.9 eV is DD-RSH-CAM's by our DFT code. These values leave out spin–orbit coupling, which narrows the ground state's gap by 0.20 eV. DD-RSH-CAM's share of exact exchange falls from 100% at short range to 18% at long range, which is the inverse of the crystal's electronic permittivity, and is half way between at 0.4 Å.", "As the Fermi level rises through the gap, the defect's charge seems to go from 0 to −1, then −2. (0/−1) isn't settled: at a charge of 0, a further hole may well be held like the one before it, but this method can't show by how much. (−1/−2) isn't settled: at a charge of −1, no state was found that holds its hole, but with a calculated band mass of 0.88 free-electron masses that would be bound too tightly for a hydrogen-like model. It isn't known whether the defect can turn positive.", "Counting from the valence-band top, the study from r²SCAN's energies, in HSE06's gap of 2.3 eV, has (0/−1) not settled; (−1/−2) not settled. Not all of that study's levels are settled.", "At a charge of −2, its 4 nearest F (at first 2.54 Å away) move about 0.4 Å outwards.", "In DD-RSH-CAM some of the charge is in a band at a charge of −1, so that state is left out.", "These further numbers aren't settled. A state at a charge of −1 isn't counted, since some of the charge is in a band. If it is counted, then by DD-RSH-CAM's own states, at −1 and −2, (−1/−2) lies 0.65 eV above the valence-band top. The energy of so spread a hole depends on the cell. At its one k-point, the perfect crystal's highest filled level lies 0.11 eV below the valence-band top, and the hole gains up to 0.30 eV by exchange with itself."], "on_the_method": {"known_error": "This sort of defect wasn't checked systematically, but donors' levels deeper than 0.1 eV were 0.4 eV from measured ones on average, and anion vacancies' 0.2 eV."}}, "run_times": {"this_property": ["Our DFT code, r²SCAN DFPT permittivity and Born charges with their ground state (8 atoms, 72 k-points, 200-point k-mesh for the density and further k-points of its own for the field's response): 92 s on 4 vCPUs (AMD EPYC).", "Our DFT code, RPA@r²SCAN dielectric matrix at one q-point with its ground state (8 atoms, 4 k-points, 799 empty bands, 150 eV screening cutoff): 16 s on 16 vCPUs (AMD EPYC).", "Our DFT code, DD-RSH-CAM single point (8 atoms, 75 k-points): 49 s on 16 vCPUs (Intel Xeon).", "Our DFT code, DD-RSH-CAM's screened stand-in single point with band energies (8 atoms, 75 k-points, bands at 1 k-point): 43 s on 16 vCPUs (AMD EPYC).", "Our DFT code, r²SCAN single point (8 atoms, 75 k-points): 8 s on 4 vCPUs (AMD EPYC).", "Our DFT code, HSE06 single point with band energies (8 atoms, 75 k-points, bands at 1 k-point): 39 s on 16 vCPUs (AMD EPYC).", "Our DFT code, r²SCAN single point with band energies (8 atoms, 147 k-points, bands at 4 k-points): 11 s on 4 vCPUs (AMD EPYC).", "Our DFT code, r²SCAN DFPT Γ-point phonons, permittivity and Born charges with their ground state (8 atoms, 72 k-points, 200-point k-mesh for the density and further k-points of its own for the field's response): 34 s on 16 vCPUs (AMD EPYC).", "pydefect, finite-size charge corrections, 8 runs: 2 s each on 4 vCPUs, summing to 16 s.", "Its runs, timed or not, include those on the perfect crystal, and the semilocal search for the defect's structures."]}}